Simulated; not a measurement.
{"formula": "AgInGeSe4", "space_group": "I-4", "property": "piezoelectric response", "method": {"name": "r²SCAN+rVV10, from the Berry phases and stresses of strained cells, the Born charges and the vibrations at Γ, at 0 K, with the response to a field in r²SCAN", "program": "dft", "known_error": "In our tests of r²SCAN on three crystals like wurtzite, d₃₃ was 2 to 20% from the measured one, and a soft crystal's coefficients, or those whose electrons' and atoms' parts largely cancel, can be much further off."}, "notes": ["The coefficients are the independent ones of one domain, in Voigt's notation, with x along a and y in the plane of a and b. e is for a held strain, and d for a free crystal. Both change sign in the inverted crystal.", "The remaining notes are on the crystal's structure and ground state.", "r²SCAN+rVV10 puts Cu's and Ag's filled d levels too high, so such a compound's gap is typically 0.6 to 1.1 eV too narrow, and can close."], "caution": "Some of these results are doubtful; see the notes after them.", "structure": {"cell": {"a": 5.772, "c": 10.904}, "sites": [["Ag", "2a", 0, 0, 0], ["In", "2c", 0, 0.5, 0.25], ["Ge", "2b", 0, 0, 0.5], ["Se", "8g", 0.2012, 0.2572, 0.6324]], "relaxed_in": "r²SCAN+rVV10", "starting_structure": "a calculated one from the Materials Project"}, "values": {"largest_longitudinal_e_C_per_m2": 0.18, "largest_longitudinal_d_pC_per_N": 3.5, "largest_shear_d_pC_per_N": 7.3, "size_of_hydrostatic_d_pC_per_N": 0.0, "largest_longitudinal_g_mV_m_per_N": 36.8, "largest_thickness_coupling_k2_percent": 0.5, "largest_shear_thickness_coupling_k2_percent": 1.4, "largest_clamped_film_e31f_C_per_m2": 0.18, "largest_harvesting_figure_GPa": 0.36, "e_C_per_m2": {"e14": 0.18, "e15": 0.02, "e31": -0.01, "e36": 0.11}, "d_pC_per_N": {"d14": 7.2, "d15": 0.6, "d31": -0.6, "d36": 3.9}, "elastic_constants_GPa": {"C11": 52.2, "C12": 28.7, "C13": 30.5, "C33": 50.7, "C44": 24.8, "C66": 28.1, "C16": 1.4}}, "ground_state": {"method": "r²SCAN+rVV10", "program": "dft", "energy_above_hull_meV_per_atom": 0, "magnetic_order": "none"}, "notes_on_the_results": {"notes": ["The longitudinal e is largest in size along (x, y, z) = (0.58, 0.58, 0.58), at +0.18 C/m². Of that, −0.55 comes from the electrons with the atoms held, and +0.73 from the atoms' shifts.", "A plate's most nearly longitudinal thickness vibration has a coupling k² of up to 0.5%, with the plate's normal along (x, y, z) = (0.58, 0.58, 0.57). Along it, the static permittivity with the cell held is 10.8, and the stiffness against stretching is 72 GPa. A shear thickness vibration's k² is up to 1.4%, with the normal along (x, y, z) = (0.74, 0.68, 0.00). Its motion is along (x, y, z) = (0.00, 0.00, 1.00), with an e of 0.18 C/m² in size and a stiffness at zero field of 24.8 GPa. The static permittivity along that normal is 10.3.", "In a film that its substrate holds in the plane, the transverse coefficient e₃₁,f, which is the charge on its faces for a stretch in the plane, is up to 0.18 C/m² in size, with the film's normal along (x, y, z) = (0.05, 1.00, 0.04). With that normal, e₃₁,f is −0.18 C/m² for a stretch along (x, y, z) = (0.71, −0.01, −0.71), against +0.18 for one across that. Of the −0.18, +0.44 comes from the electrons with the atoms held, and −0.62 from the atoms' shifts. The harvesting figure e₃₁,f²/ε is up to 0.36 GPa, with the normal along (x, y, z) = (0.05, 1.00, 0.04), where the film's relative permittivity is 10.3.", "In size, the largest longitudinal d is 3.5 pC/N, along (x, y, z) = (0.58, 0.58, 0.58). The largest voltage coefficient g of a plate with electrodes on its faces, which is d over the free crystal's permittivity, both along its normal, is 36.8 mV m/N, along (x, y, z) = (0.58, 0.58, 0.56). The largest shear coefficient of any cut is 7.3 pC/N in size, with the field along (x, y, z) = (0.04, 1.00, 0.00), and the shear in the plane normal to the field. The crystal isn't polar, so an equal pressure on all sides gives no polarisation.", "The electrons' and the atoms' parts largely cancel, so e and the figures that follow from it are rough."]}, "run_times": {"this_property": ["r²SCAN+rVV10 finite-difference Γ-point phonons with their ground state (7 atoms, 128 k-points): 49 s on 16 vCPUs (AMD EPYC).", "r²SCAN DFPT permittivity and Born charges with their ground state (7 atoms, 128 k-points, 432-point k-mesh for the density and further k-points of its own for the field's response): 40 s on 16 vCPUs (AMD EPYC).", "r²SCAN+rVV10 single point with Berry-phase polarisation, 3 runs (7 atoms, 6×6×6 k-mesh): 14 to 24 s each on 4 vCPUs (AMD EPYC), summing to 61 s.", "r²SCAN+rVV10 single point with Berry-phase polarisation, 2 runs (7 atoms, 6×6×6 k-mesh): 12 to 13 s each on 16 vCPUs (AMD EPYC).", "Together these used 34 vCPU-minutes."]}}